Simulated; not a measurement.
{"formula": "InGa7Sb8", "space_group": "F-43m", "property": "relaxed structure and formation energy", "method": {"name": "r²SCAN+rVV10", "program": "dft", "known_error": "On compounds with a large volume per atom in our tests, it missed measured formation enthalpies by 0.06 eV per atom and volumes by 1.7% on average. Its competing phases and elements may have used one too. Put on one zero, their energies agreed within 0.13 meV per atom in nine of ten, but about one magnetic run in fifty ended in another state."}, "notes": ["A learned potential took the relaxation's first steps, and DFT finished it. No distortion of lower symmetry was looked for, except any that an order of spins or orbitals brings, so the crystal may be unstable against one.", "The values with spin–orbit coupling rest on a further run, with no atom moved. All the others leave it out.", "The hull is built from a list of measured and predicted phases of these elements, in the same method. Most of those were relaxed by a learned potential and then loosely by DFT, which in a few left the potential's cell as it was.", "A label such as Ga1 counts that element's sites, in the structure's order.", "The formation energy is relative to fcc In, α-Ga and rhombohedral Sb.", "Our list of phases has no other structure of this formula, so none was compared.", "With spin–orbit coupling a gap in r²SCAN+rVV10 is usually too narrow, so it needn't be nearer the real one than the gap without."], "caution": "Some of these results are doubtful; see the notes after them.", "values": {"formation_energy_eV_per_atom": -0.195, "energy_above_hull_meV_per_atom": 10, "cohesive_energy_eV_per_atom": 3.08, "band_gap_eV": 0.26, "density_g_per_cm3": 5.61, "volume_Å3_per_atom": 29.2, "magnetic_order": "none", "formation_energy_with_spin_orbit_eV_per_atom": -0.195, "band_gap_with_spin_orbit_eV": 0.0, "dimensions_of_bonding": 3, "is_polar": false, "nearest_neighbours_Å": {"Ga–Sb": 2.64, "In–Sb": 2.76}, "neighbours": {"In": "4 Sb at 2.76 Å [tetrahedron]", "Ga1": "4 Sb at 2.67 Å [tetrahedron]", "Ga2": "4 Sb (2 at 2.64 and 2 at 2.67 Å) [tetrahedron]", "Sb1": "4 Ga at 2.67 Å [tetrahedron]", "Sb2": "3 Ga at 2.64 Å and 1 In at 2.76 Å"}, "lowest_mixture_of_other_formulas": [{"formula": "GaSb", "space_group": "F-43m", "share_of_atoms": 0.875, "formation_energy_eV_per_atom": -0.206, "structure_is_from": "the Materials Project"}, {"formula": "InSb", "space_group": "F-43m", "share_of_atoms": 0.125, "formation_energy_eV_per_atom": -0.201, "structure_is_from": "the Materials Project"}], "energy_above_that_mixture_meV_per_atom": 10}, "structure": {"cell": {"a": 12.317}, "sites": [["In", "4a", 0, 0, 0], ["Ga", "4b", 0.5, 0.5, 0.5], ["Ga", "24g", 0.0002, 0.25, 0.25], ["Sb", "16e", 0.375, 0.375, 0.375], ["Sb", "16e", 0.8707, 0.8707, 0.8707]], "relaxed_in": "r²SCAN+rVV10", "before_relaxation": {"source": "an ordered model of a disordered alloy, made by putting other elements into a structure from the Materials Project or the Crystallography Open Database and relaxing it with the learned potential PET-OMat", "space_group": "F-43m", "cell": {"a": 12.54}, "sites": [["In", "4a", 0, 0, 0], ["Ga", "4b", 0.5, 0.5, 0.5], ["Ga", "24g", 0.0001, 0.25, 0.25], ["Sb", "16e", 0.3751, 0.3751, 0.3751], ["Sb", "16e", 0.8709, 0.8709, 0.8709]]}}, "notes_on_the_results": {"notes": ["No moments survive from a start with parallel spins.", "Whether the band gap is direct is left open, since the calculated cell is nearly 8 copies of a smaller one, whose bands it folds together.", "With spin–orbit coupling any gap is at most 0.05 eV.", "In r²SCAN+rVV10, a gap as narrow as this crystal's is often half the real one, or less."]}, "run_times": {"relaxation_and_ground_state": ["The learned potential PET-MAD, first guess at the structure, which DFT may not use (16 atoms): 12 s on 4 vCPUs (Intel Xeon).", "r²SCAN+rVV10 single point, 5 runs (16 atoms): from 5 s (3×3×3 k-mesh, light settings) to 19 s (3×3×3 k-mesh, spin-polarised) on 4 vCPUs (AMD EPYC), summing to 54 s.", "r²SCAN+rVV10 relaxation (16 atoms, 4×4×4 k-mesh, 5 steps): 11 s on 16 vCPUs (AMD EPYC).", "r²SCAN+rVV10 single point with band energies (16 atoms, 4×4×4 k-mesh, bands at 20 k-points): 11 s on 16 vCPUs (AMD EPYC).", "r²SCAN+rVV10 single point with band energies, 2 runs (16 atoms, 4×4×4 k-mesh, bands at 2 k-points): 9 to 15 s each on 4 vCPUs (AMD EPYC).", "r²SCAN+rVV10+SOC single point with band energies (16 atoms, 3×3×3 k-mesh, bands at 7 k-points): 18 s on 16 vCPUs (AMD EPYC).", "Together these used 17 vCPU-minutes."]}}